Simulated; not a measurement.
{"formula": "RbUBr6", "space_group": "R-3", "property": "effective masses", "method": {"name": "r²SCAN+rVV10 without spin–orbit coupling or phonons, as the bare bands' conductivity masses, averaged over each edge's carriers at 300 K", "program": "The DFT code and BoltzTraP2 26.3.1"}, "notes": ["A carrier's mass is the harmonic mean over directions.", "The distance to the next band is the least at one k-point, among the states within 0.1 eV of the edge.", "The masses are averaged over magnetic domains.", "The moments are held in their order, which a real crystal may have lost at 300 K. Another order, even of nearly the same energy, can halve or double a heavy mass.", "Values are capped at 50 mₑ. A heavier mass is only rough, and the interpolation's noise can make it far too light.", "In reality an actinide's 5f bands are much changed by spin–orbit coupling and by correlation, which are left out, so the figures for any edge that is made of them are only a rough guide.", "The remaining notes are on the crystal's structure and ground state.", "A partly filled 5f shell has several states in r²SCAN, and a calculation can end in one that is up to 0.1 eV per atom above the lowest, with another gap and another ranking of the magnetic orders. An order of the 5f electrons can distort a crystal far more here than it really does: in our tests it strained a cubic one by 3.5%.", "The ground state's moments on uranium are the spins alone, without the orbital moments that spin–orbit coupling brings. The real moments on uranium, and their order, may be quite different, or they may vanish.", "r²SCAN puts the filled 5f levels of uranium too high and the empty ones too low, so the real gap may be much wider than r²SCAN's, as it was by 1.5 to 2 eV in our tests of three dioxides.", "With spin–orbit coupling a gap in r²SCAN+rVV10 is usually too narrow, so it needn't be nearer the real one than the gap without.", "r²SCAN+rVV10 can choose the wrong magnetic order, or give one to a crystal that really has none."], "caution": "Some of these results are doubtful; see the notes after them.", "values": {"electron_mass_mₑ": 6.9, "electron_masses_by_direction_mₑ": {"in the ab plane": 9.1, "along c": 4.7}, "electron_density_of_states_mass_mₑ": 9.6, "effective_density_of_conduction_states_at_300_K_per_cm3": 7.4e+20, "distance_to_the_next_conduction_band_of_its_spin_eV": 0.0, "hole_mass_mₑ": "over 50", "hole_masses_by_direction_mₑ": {"in the ab plane": "over 50", "along c": "over 50"}, "hole_density_of_states_mass_mₑ": 25, "effective_density_of_valence_states_at_300_K_per_cm3": 3.2e+21, "distance_to_the_next_valence_band_of_its_spin_eV": 0.44}, "structure": {"cell": {"a": 10.16, "c": 9.24}, "sites": [["Rb", "3a", 0, 0, 0], ["U", "3b", 0, 0, 0.5], ["Br", "18f", 0.0565, 0.2362, 0.6709]], "relaxed_in": "r²SCAN+rVV10", "starting_structure": "a calculated one from the Alexandria database"}, "ground_state": {"method": "r²SCAN+rVV10", "program": "dft", "energy_above_hull_meV_per_atom": 0, "magnetic_order": "antiferromagnetic"}, "notes_on_the_results": {"notes": ["Holes: 3800 mₑ in the ab plane and 11000 along c, with a harmonic mean of 4800. Their density-of-states mass, with all bands and valleys, is 25.4 mₑ. At the edge's own wavevector, the next band of its spin lies 0.52 eV lower. Among the states within 0.1 eV of the edge, that vertical distance falls to about 0.44 eV.", "The gap of these bands, 1.56 eV, is well under HSE06's, 2.86, so their edges may be other states than the real ones, or have other shapes.", "The magnetic cell is twice as large as the crystal's primitive cell. That folds the bands, so the next band can be the same one, brought from another wavevector.", "The remaining notes are on the crystal's structure and ground state.", "The crystal's relaxation began in space group C2/m with 8 atoms in the primitive cell, and didn't keep that symmetry, though it ended within 0.03 Å of some that it had lacked."], "on_the_method": {"known_error": "We have no test on magnets or on bands as narrow as its electrons' and holes', whose masses depend strongly on the functional, and whose real carriers often hop as small polarons."}}, "run_times": {"this_property": ["r²SCAN+rVV10 single point with band energies, 5 runs (16 atoms, 80 k-points, spin-polarised): from 30 s (bands at 1 k-point) to 68 s (bands at 320 k-points) on 16 vCPUs (AMD EPYC), summing to 4.4 min.", "BoltzTraP2, band interpolation and Boltzmann transport (16 atoms, 24 bands, 310 irreducible k-points): 7 s on 4 vCPUs (AMD EPYC).", "Together these used 71 vCPU-minutes."]}}